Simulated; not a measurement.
{"formula": "C7H8S3", "space_group": "P2_12_12_1", "property": "electric field gradients and quadrupole couplings", "method": {"name": "r²SCAN+rVV10", "program": "dft", "known_error": "In our tests on 74 crystals, 83 quadrupole couplings of various elements lay typically 10% from the measured ones, and within 25% four times in five, though small ones can be far off."}, "notes": ["The gradients are for atoms at rest. Vzz is the tensor's principal value of largest size. A coupling is the size of eQVzz/h, for the isotope's tabulated quadrupole moment Q (Stone, IAEA, INDC(NDS)-0833, 2021). A site's number counts its element's sites in the structure's order.", "Our tests had no ²H. Where water or a CH₃, NH₃ or NH₄ group turns, a measured coupling is an average, and can be far smaller.", "The remaining notes are on the crystal's structure and ground state.", "In a crystal of molecules, the gap in r²SCAN+rVV10 was typically 35 to 45% narrower than by G₀W₀ in our tests."], "structure": {"cell": {"a": 7.995, "b": 8.131, "c": 12.256}, "sites": [["C", "4a", 0.0267, 0.1947, 0.2573], ["C", "4a", 0.0996, 0.4988, 0.8165], ["C", "4a", 0.1462, 0.0886, 0.0736], ["C", "4a", 0.1571, 0.2099, 0.1677], ["C", "4a", 0.1958, 0.5281, 0.4511], ["C", "4a", 0.2113, 0.5998, 0.992], ["C", "4a", 0.2386, 0.4132, 0.8494], ["H", "4a", 0.0199, 0.0702, 0.2906], ["H", "4a", 0.0291, 0.4837, 0.7419], ["H", "4a", 0.0607, 0.2765, 0.3246], ["H", "4a", 0.1455, 0.9613, 0.1022], ["H", "4a", 0.156, 0.3353, 0.1355], ["H", "4a", 0.2202, 0.8079, 0.706], ["H", "4a", 0.232, 0.6661, 0.0673], ["H", "4a", 0.2437, 0.8966, 0.5215], ["S", "4a", 0.0264, 0.6148, 0.5214], ["S", "4a", 0.0457, 0.6466, 0.9093], ["S", "4a", 0.1854, 0.7585, 0.2789]], "relaxed_in": "r²SCAN+rVV10", "starting_structure": "a measured one from the Crystallography Open Database"}, "values": {"sites": {"C1": {"Vzz_1e21_V_per_m2": 2.65, "asymmetry": 0.17}, "C2": {"Vzz_1e21_V_per_m2": -2.16, "asymmetry": 0.15}, "C3": {"Vzz_1e21_V_per_m2": 2.61, "asymmetry": 0.29}, "C4": {"Vzz_1e21_V_per_m2": -0.8, "asymmetry": 0.71}, "C5": {"Vzz_1e21_V_per_m2": -1.56, "asymmetry": 0.44}, "C6": {"Vzz_1e21_V_per_m2": -2.16, "asymmetry": 0.15}, "C7": {"Vzz_1e21_V_per_m2": -1.61, "asymmetry": 0.5}, "H1": {"Vzz_1e21_V_per_m2": 2.71, "asymmetry": 0.03, "isotope": "2H", "quadrupole_coupling_size_MHz": 0.187, "highest_NQR_line_MHz": 0.142}, "H2": {"Vzz_1e21_V_per_m2": 2.87, "asymmetry": 0.08, "isotope": "2H", "quadrupole_coupling_size_MHz": 0.199, "highest_NQR_line_MHz": 0.153}, "H3": {"Vzz_1e21_V_per_m2": 2.69, "asymmetry": 0.04, "isotope": "2H", "quadrupole_coupling_size_MHz": 0.186, "highest_NQR_line_MHz": 0.142}, "H4": {"Vzz_1e21_V_per_m2": 2.76, "asymmetry": 0.03, "isotope": "2H", "quadrupole_coupling_size_MHz": 0.191, "highest_NQR_line_MHz": 0.145}, "H5": {"Vzz_1e21_V_per_m2": 2.71, "asymmetry": 0.04, "isotope": "2H", "quadrupole_coupling_size_MHz": 0.188, "highest_NQR_line_MHz": 0.143}, "H6": {"Vzz_1e21_V_per_m2": 2.69, "asymmetry": 0.03, "isotope": "2H", "quadrupole_coupling_size_MHz": 0.186, "highest_NQR_line_MHz": 0.141}, "H7": {"Vzz_1e21_V_per_m2": 2.84, "asymmetry": 0.09, "isotope": "2H", "quadrupole_coupling_size_MHz": 0.196, "highest_NQR_line_MHz": 0.151}, "H8": {"Vzz_1e21_V_per_m2": 2.65, "asymmetry": 0.04, "isotope": "2H", "quadrupole_coupling_size_MHz": 0.183, "highest_NQR_line_MHz": 0.139}, "S1": {"Vzz_1e21_V_per_m2": -26.0, "asymmetry": 0.66, "Vzz_axis": "at 90° to its shortest bond (to C)", "isotope": "33S", "quadrupole_coupling_size_MHz": 43.6, "highest_NQR_line_MHz": 23.3}, "S2": {"Vzz_1e21_V_per_m2": 15.4, "asymmetry": 0.42, "Vzz_axis": "at 44° to its shortest bond (to C)", "isotope": "33S", "quadrupole_coupling_size_MHz": 25.9, "highest_NQR_line_MHz": 13.3}, "S3": {"Vzz_1e21_V_per_m2": -25.5, "asymmetry": 0.65, "Vzz_axis": "at 90° to its shortest bond (to C)", "isotope": "33S", "quadrupole_coupling_size_MHz": 42.9, "highest_NQR_line_MHz": 22.9}}}, "ground_state": {"method": "r²SCAN+rVV10", "program": "dft", "energy_above_hull_meV_per_atom": 146, "magnetic_order": "none"}, "notes_on_the_results": {"notes": ["By Löwdin's projections, S1's p orbital along the axis of Vzz holds 1.88 electrons, and the two across it 1.14 each on average; S2's p orbital along the axis of Vzz holds 0.96 electrons, and the two across it 1.48 each on average; S3's p orbital along the axis of Vzz holds 1.87 electrons, and the two across it 1.15 each on average. These counts move charge from anions to cations, so they compare only between sites with like neighbours, and to about 0.03 electron. In our tests such counts followed large changes of a gradient, but not always those of about 10%."]}, "run_times": {"this_property": ["r²SCAN+rVV10 single point with electric field gradients (72 atoms, 75 k-points): 44 s on 16 vCPUs (Intel Xeon).", "r²SCAN+rVV10 single point (72 atoms, 75 k-points): 80 s on 16 vCPUs (Intel Xeon).", "Together these used 33 vCPU-minutes."]}}